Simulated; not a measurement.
{"formula": "Na3Sc(PO4)2", "space_group": "C2/m", "property": "band gap", "method": {"name": "HSE06, without phonons or spin–orbit coupling, but for the values that name the coupling", "program": "dft"}, "notes": ["Coordinates of k are in the reciprocal axes of the conventional cell."], "values": {"band_gap_eV": 6.34, "gap_type": "direct", "valence_top_at": "zone-boundary point k = (1, 0, 0)", "conduction_bottom_at": "zone-boundary point k = (1, 0, 0)", "least_direct_gap_eV": 6.34, "band_gap_with_spin_orbit_eV": 6.34}, "structure": {"cell": {"a": 8.644, "b": 5.449, "c": 6.997, "beta": 90.63}, "sites": [["Na", "2a", 0, 0, 0], ["Na", "4i", 0.311, 0, 0.7729], ["Sc", "2c", 0, 0, 0.5], ["P", "4i", 0.3462, 0, 0.2731], ["O", "4i", 0.2345, 0, 0.4432], ["O", "4i", 0.2565, 0, 0.0872], ["O", "8j", 0.0472, 0.2692, 0.7133]], "relaxed_in": "r²SCAN", "starting_structure": "a calculated one, made by putting other elements into a structure from the Materials Project or the Crystallography Open Database and relaxing it with the learned potential PET-OMat"}, "ground_state": {"method": "r²SCAN", "program": "dft", "energy_above_hull_meV_per_atom": 0, "band_gap_eV": 4.85, "magnetic_order": "none"}, "notes_on_the_results": {"notes": ["Spin–orbit coupling doesn't change the gap in r²SCAN on this structure, and so is taken not to change HSE06's."], "on_the_method": {"known_error": "In our tests on 19 crystals other than halides to which it gave over 6 eV, HSE06 missed the measured gap, mostly an edge of absorption, by 0.65 eV on average, and was usually too narrow."}}, "run_times": {"this_property": ["HSE06 single point with band energies (14 atoms, 36 k-points, bands at 3 k-points): 7 s on 16 vCPUs (AMD EPYC).", "r²SCAN+SOC single point with band energies (14 atoms, 64 k-points, with a search for the band edges over many further k-points): 21 s on 16 vCPUs (Intel Xeon).", "Together these used 7.5 vCPU-minutes.", "Of these, the runs added for a study of the band edges with spin–orbit coupling (methods run: r²SCAN+SOC) used 5.6 vCPU-minutes.", "A calculation may also rest on runs that weren't added for it."]}}